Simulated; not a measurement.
{"formula": "AgAu14Sn", "space_group": "P4/mmm", "property": "orbital make-up of the electronic states", "method": {"name": "r²SCAN, with Löwdin's projections of the states", "program": "our DFT code", "known_error": "In our tests on 61 crystals, our DFT code and VASP agreed within 0.05 eV on a centre and 1 point on a share nine times in ten, but another choice of orbitals often changes a share by 10 to 60% of itself, and typically moves a centre by 0.1 eV, or by 0.3 for an early metal's d and 0.7 for a metal's p."}, "notes": ["Our DFT code projects the states on free atoms' orbitals, made orthogonal by Löwdin's method, and our own script averages over energy, so counts and shares are approximate.", "A shell's centre is the mean energy of the middle 80% of its filled states, over all its element's atoms, and its marks are the means around their 10% and 90% points. Its count includes its share of the bonds, so a formally empty shell has one too.", "Energies are from the Fermi level, and states are counted down to −12 eV, or −17 for Sn 5s and Sn 5p. A shell may have gaps between its marks, so its centre is a mean and needn't be a level. Weight in a distant band can pull a mark far out, and the centre too.", "Densities of states are of both spins, and are converged to about 5%, except beside narrow peaks and in dips. Those at the Fermi level are averaged over about 0.1 eV, so beside a steep edge they take in its tail.", "These states are calculated without spin–orbit coupling, which would split Au 5d and Sn 5p."], "caution": "Some of these results are doubtful; see the notes after them.", "values": {"filled_shells": {"Ag 4d": {"electrons_per_atom": 9.9, "centre_eV": -4.58, "lower_mark_eV": -6.3, "upper_mark_eV": -2.9}, "Au 5d": {"electrons_per_atom": 9.8, "centre_eV": -4.37, "lower_mark_eV": -6.4, "upper_mark_eV": -2.4}, "Sn 5s": {"electrons_per_atom": 1.6, "centre_eV": -7.66, "lower_mark_eV": -10.3, "upper_mark_eV": -1.4}, "Sn 5p": {"electrons_per_atom": 2.9, "centre_eV": -4.44, "lower_mark_eV": -7.5, "upper_mark_eV": -0.5}}, "states_at_the_fermi_level_per_eV_per_atom": 0.34, "mean_states_per_eV_per_atom_in_ranges_from_the_fermi_level": {"−1.5 to 0 eV": 0.29, "−0.3 to 0 eV": 0.33, "0 to 0.3 eV": 0.29, "0 to 1.5 eV": 0.27}, "shares_at_the_fermi_level_percent": {"Au 5d": 28, "Sn 5p": 10, "Sn 5s": 3, "Ag 4d": 1, "the rest": 58}, "states_at_the_fermi_level_per_eV_per_atom_of_its_element": {"Ag 4d": 0.047, "Au 5d": 0.11, "Sn 5s": 0.16, "Sn 5p": 0.54}}, "structure": {"cell": {"a": 5.851, "c": 8.337}, "sites": [["Ag", "1a", 0, 0, 0], ["Au", "1b", 0, 0, 0.5], ["Au", "1d", 0.5, 0.5, 0.5], ["Au", "2e", 0, 0.5, 0.5], ["Au", "2f", 0, 0.5, 0], ["Au", "8r", 0.248, 0.248, 0.2519], ["Sn", "1c", 0.5, 0.5, 0]], "relaxed_in": "r²SCAN", "starting_structure": "a calculated one from the Alexandria database"}, "ground_state": {"method": "r²SCAN", "program": "our DFT code", "energy_above_hull_meV_per_atom": 21, "magnetic_order": "none"}, "notes_on_the_results": {"notes": ["Within 1.5 eV of the Fermi level the density of states, per eV and atom and averaged over about 0.1 eV, is highest (0.34) at the lower end of that range. Within 1.5 eV of the Fermi level it is lowest (0.22) at −0.85 eV.", "The rest of the states lies in shells that aren't named, such as most elements' outer s, or in no orbital, as between the atoms. At the Fermi level it is so large that the named shells are a poor description. Most metals' empty p shells aren't projected on, so their neighbours' counts and shares take in part of that weight."]}, "run_times": {"this_property": ["Our DFT code, r²SCAN single point with density of states (16 atoms, 180 k-points, 968-point k-mesh for the density of states): 29 s on 16 vCPUs (AMD EPYC)."]}}